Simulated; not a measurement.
{"formula": "Ho3Ru2Ge3", "space_group": "Cmcm", "property": "surface energy and work function", "of": {"face": "(0 1 0)", "termination": "2 Ho, with 2 Ge at 0.40 Å beneath it as cut"}, "method": {"name": "r²SCAN on a slab", "program": "our DFT code", "known_error": "In our r²SCAN tests, work functions were 0.2 eV too low on average and up to 0.7 (37 faces of 16 crystals), and five elements' mean surface energies within 21% of measurement; compounds' are untested."}, "notes": ["The surface stress is rough: in our test on one face of a metal, it went from 0.8 to 1.9 N/m with the mesh and the thickness.", "The cut breaks 17.1 Ho–Ge (3.14 to 3.34 Å), 17.1 Ho–Ho (3.55 to 3.74 Å), 6.8 Ho–Ru (3.17 Å) and 3.4 Ge–Ge (2.75 Å) bonds per nm², for the two new faces together.", "The slab is bare and stoichiometric. A learned potential (PET-OMat) chose its cut and starting positions, from which r²SCAN relaxed it. A reconstruction may have been missed, and no other thickness was tried.", "The remaining notes are on the crystal's structure and ground state.", "Ho is calculated as trivalent, with its 4f electrons held in the core, so their moment and levels are left out. Its PAW file is pslibrary's, regenerated with an added f projector that was set by agreement with VASP."], "structure": {"cell": {"a": 4.23, "b": 10.752, "c": 13.846}, "sites": [["Ho", "4c", 0, 0.1468, 0.25], ["Ho", "8f", 0, 0.4209, 0.1125], ["Ru", "8f", 0, 0.2866, 0.5822], ["Ge", "4c", 0, 0.8362, 0.25], ["Ge", "8f", 0, 0.1164, 0.0406]], "relaxed_in": "r²SCAN", "starting_structure": "a calculated one from the Materials Project", "slab": {"atoms": 32, "thickness_A": 10.8, "surface_cell": {"a": 4.23, "b": 13.85, "gamma": 90.0}}}, "values": {"surface_energy_J_per_m2": 1.07, "work_function_eV": 3.01, "tensile_surface_stress_averaged_over_directions_N_per_m": 0.8, "outer_atoms_move_out_from_slab_middle_A": {"Ho": -0.21}}, "ground_state": {"method": "r²SCAN", "program": "our DFT code", "energy_above_hull_meV_per_atom": 12, "magnetic_order_without_4f_moments": "none"}, "run_times": {"this_property": ["The learned potential PET-OMat, first guess at the structure, which DFT may not use (16 atoms): 14 s on 4 vCPUs (Intel Xeon).", "The learned potential PET-OMat, screening and relaxations of candidate slabs, 4 runs: from 44 s (at most 112 atoms, 1 face) to 4.2 min (at most 112 atoms, 13 faces) on 16 vCPUs (AMD EPYC), summing to 7.2 min.", "Our DFT code, r²SCAN relaxation in a fixed cell, 3 runs (cell with vacuum): from 24 s (16 atoms, 81 k-points, 6 steps) to 2.2 min (80 atoms, 12 k-points, 7 steps) on 16 vCPUs, summing to 3.1 min.", "Our DFT code, r²SCAN single point, 6 runs: from 27 s (16 atoms, 676 k-points) to 3.1 min (80 atoms, 24 k-points, cell with vacuum) on 16 vCPUs, summing to 7.5 min.", "Together these used 4.8 vCPU-hours.", "These runs were for 3 cuts of its faces together."]}}